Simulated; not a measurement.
{"series": "The size of Si on a site of C in metals", "what_changes": "the host", "about": "These values are gathered from the members' own records, and the series may have further members that aren't given here. A pair of members is compared in the methods that have both. The methods disagree on it if two put it in opposite orders, each by more than any stated margin, and it's otherwise too close to tell if one is within that margin. Signs are counted likewise. A percentage is null where the mean size is within the margin. Agreement between methods doesn't show that they're right.", "quantities": [{"quantity": "the relaxation volume, in Å³", "methods_and_checks": ["Plane-wave PAW DFT, from supercells' stresses, with each method on its own lattice. On about 4×4×4 k-points the main method (PBEsol, or RPBE in Fe, Co and Ni) missed 63 measured volumes of solutes and vacancies in elemental metals by just over 25% of their mean size on average, with every clear sign right, which narrowly fails a mark that was set beforehand. It was worst in iron and for both vacancies that were checked, whose contractions came out about twice the measured ones. No compound was checked. The series' departures from straight lines depend on the k-mesh, and are unsure."], "members": [{"member": "rock-salt TaC", "PBEsol": 10.7, "r²SCAN": 11.0, "RPBE": 11.5}, {"member": "rock-salt TiC", "PBEsol": 10.6, "r²SCAN": 11.0, "RPBE": 11.5}], "agreement": {"margin": 0.7, "all methods": {"on_each_member's_sign": {"agree": 2, "disagree": 0}, "on_each_pair's_order": {"agree": 0, "disagree": 0, "too_close_to_tell": 1}}, "r²SCAN against PBEsol": {"on_each_member's_sign": {"agree": 2, "disagree": 0}, "on_each_pair's_order": {"agree": 0, "disagree": 0, "too_close_to_tell": 1}, "mean_difference": 0.35, "mean_absolute_difference_as_percent_of_the_mean_size": 3.3, "mean_absolute_difference_in_changes_between_members_as_percent_of_their_mean_size": null}, "RPBE against PBEsol": {"on_each_member's_sign": {"agree": 2, "disagree": 0}, "on_each_pair's_order": {"agree": 0, "disagree": 0, "too_close_to_tell": 1}, "mean_difference": 0.85, "mean_absolute_difference_as_percent_of_the_mean_size": 8.0, "mean_absolute_difference_in_changes_between_members_as_percent_of_their_mean_size": null}}}]}